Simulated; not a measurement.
{"formula": "Ta6VW5", "space_group": "Immm", "property": "relaxed structure and formation energy", "method": {"name": "r²SCAN", "program": "dft", "known_error": "On magnetic metals in our tests, it missed measured formation enthalpies by 0.08 eV per atom and volumes by 2% on average. Its competing phases and elements may have used any of our builds. Put on one zero, their energies agreed within 0.13 meV per atom in nine of ten, but about one magnetic run in fifty ended in another state."}, "notes": ["A learned potential took the relaxation's first steps, and DFT finished it. No distortion of lower symmetry was looked for, except any that an order of spins or orbitals brings, so the crystal may be unstable against one.", "The values with spin–orbit coupling rest on a further run, with no atom moved and the spins started along c. All the others leave it out.", "The hull is built from a list of measured and predicted phases of these elements, in the same method. Most of those were relaxed by a learned potential and then loosely by DFT, which in a few left the potential's cell as it was.", "In our tests the cohesive energies of 22 transition metals missed by 0.4 eV per atom on average, and a compound carries its elements' errors in proportion.", "The states at the Fermi level are averaged over about 0.1 eV.", "A label such as Ta1 counts that element's sites, in the structure's order.", "The formation energy is relative to bcc Ta, bcc V and bcc W.", "Our list of phases has no other structure of this formula, so none was compared.", "r²SCAN can give a metal moments that are too large, or that the real one lacks, and can choose the wrong order."], "values": {"formation_energy_eV_per_atom": -0.092, "energy_above_hull_meV_per_atom": 21, "cohesive_energy_eV_per_atom": 7.78, "band_gap_eV": 0.0, "states_at_fermi_level_per_eV_per_atom": 0.66, "unenhanced_sommerfeld_coefficient_mJ_per_K2_per_mol_of_atoms": 1.55, "density_g_per_cm3": 17.01, "volume_Å3_per_atom": 16.72, "magnetic_order": "antiferromagnetic", "kind_of_order_is_decided_in_this_method": true, "net_moment_μB_per_formula_unit": 0.0, "formation_energy_with_spin_orbit_eV_per_atom": -0.09, "band_gap_with_spin_orbit_eV": 0.0, "states_at_fermi_level_with_spin_orbit_per_eV_per_atom": 0.66, "dimensions_of_bonding": 3, "is_polar": false, "nearest_neighbours_Å": {"Ta–W": 2.77, "Ta–V": 2.79}, "neighbours": {"Ta1": "6 W (2 at 2.77 and 4 at 2.79 Å), 2 V at 2.79 Å and 6 Ta (1 at 3.21, 4 at 3.22 and 1 at 3.23 Å)", "Ta2": "7 W (6 at 2.79 and 1 at 2.81 Å), 1 V at 2.79 Å and 6 Ta (1 at 3.21 and 5 at 3.22 Å)", "V": "8 Ta at 2.79 Å and 6 W (4 at 3.20 and 2 at 3.22 Å)", "W1": "8 Ta at 2.79 Å, 2 V at 3.22 Å and 4 W at 3.23 Å", "W2": "8 Ta (2 at 2.77, 4 at 2.79 and 2 at 2.81 Å), 2 V at 3.20 Å and 4 W (2 at 3.22 and 2 at 3.24 Å)", "W3": "8 Ta at 2.79 Å and 6 W (2 at 3.22, 2 at 3.23 and 2 at 3.24 Å)"}, "lowest_mixture_of_other_formulas": [{"formula": "TaW", "space_group": "Imma", "share_of_atoms": 0.667, "formation_energy_eV_per_atom": -0.107, "structure_is_from": "OQMD"}, {"formula": "Ta2W", "space_group": "I4/mmm", "share_of_atoms": 0.167, "formation_energy_eV_per_atom": -0.079, "structure_is_from": "Alexandria"}, {"formula": "Ta2V3W", "space_group": "R-3m", "share_of_atoms": 0.167, "formation_energy_eV_per_atom": -0.171, "structure_is_from": "Alexandria"}], "energy_above_that_mixture_meV_per_atom": 21}, "structure": {"cell": {"a": 4.559, "b": 6.438, "c": 13.674}, "sites": [["Ta", "4g", 0, 0.2511, 0], ["Ta", "8l", 0, 0.2496, 0.3332], ["V", "2b", 0, 0.5, 0.5], ["W", "2c", 0.5, 0.5, 0], ["W", "4i", 0, 0, 0.1643], ["W", "4j", 0.5, 0, 0.3331]], "relaxed_in": "r²SCAN", "before_relaxation": {"source": "a calculated one from the Alexandria database", "space_group": "Immm", "cell": {"a": 4.575, "b": 6.472, "c": 13.715}, "sites": [["Ta", "4g", 0, 0.2487, 0], ["Ta", "8l", 0, 0.2506, 0.3338], ["V", "2b", 0, 0.5, 0.5], ["W", "2c", 0.5, 0.5, 0], ["W", "4i", 0, 0, 0.165], ["W", "4j", 0.5, 0, 0.3333]]}}, "notes_on_the_results": {"notes": ["The relaxed crystal is itself among the listed phases, one from Alexandria."]}, "run_times": {"relaxation_and_ground_state": ["The learned potential PET-OMat, first guess at the structure, which DFT may not use (12 atoms): 8 s on 4 vCPUs (Intel Xeon).", "r²SCAN single point, 4 runs (12 atoms): from 13 s (160 k-points, light settings) to 24 s (192 k-points, spin-polarised, light settings) on 4 vCPUs (AMD EPYC), summing to 75 s.", "r²SCAN single point, 12 runs (spin-polarised): from 11 s (12 atoms, 240 k-points, light settings) to 3.1 min (24 atoms, 256 k-points) on 16 vCPUs, summing to 11 min.", "r²SCAN relaxation, 5 runs (spin-polarised): from 17 s (12 atoms, 192 k-points, 5 steps) to 96 s (24 atoms, 240 k-points, 4 steps) on 16 vCPUs (AMD EPYC), summing to 3.9 min.", "r²SCAN single point with band energies (24 atoms, 256 k-points, bands at 186 k-points, spin-polarised): 4.8 min on 16 vCPUs (AMD EPYC).", "r²SCAN single point with density of states (24 atoms, 60 k-points, 480-point k-mesh for the density of states, spin-polarised): 60 s on 16 vCPUs (AMD EPYC).", "r²SCAN+SOC single point with density of states (24 atoms, 60 k-points, 480-point k-mesh for the density of states): 3.1 min on 16 vCPUs (AMD EPYC).", "Together these used 6.5 vCPU-hours."]}}